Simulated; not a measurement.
{"film": "amorphous InGaZnO₄", "defect": "an added H₂ molecule", "series": "H₂ molecules in amorphous InGaZnO₄, from site to site", "method": "Plane-wave PAW DFT in our DFT code, at the one k-point (¼, ¼, ¼) and at the film's own fixed lattice. r²SCAN found the structures, with the middle of a smooth cutoff at 330 eV in the searches and then at 540 eV. HSE06, DD-PBE0 and HISS are single points at those structures, at 510 eV. DD-PBE0 has 1/ε∞ = 0.276 of exact exchange, by the film's calculated ε∞, and HISS is a double range-separated hybrid. An even number of electrons was relaxed without spin, and then tested for a lower magnetic state in r²SCAN, but in the hybrids only at saddles with a narrow gap. \"HSE06, relaxed\" is no single point, but has each structure converged again in HSE06. At each charge DFT relaxed starting structures about the site, and for a full shell that stayed there a learned potential proposed more. The lowest form at the site was taken, which needn't be the lowest in the cell. Where hops were searched, it then settled, step by step, into any lower minimum that it reaches with its electrons kept, either over less than 0.2 eV or, if that minimum is no hop away, by a way no higher than its lowest hop. Values are for the settled form unless they say otherwise. Only intact H₂ was searched, and a split pair may lie lower. Its turning is treated as a harmonic vibration, which is crude in a wide void. A formation energy has the Fermi level at the conduction edge, counts O from ½O₂ and H from ½H₂ at rest, and has Kumagai and Oba's correction for a charge's images. A level (q/q′) is the Fermi level at which those charges tie. Levels are counted from the same method's conduction edge in the perfect cell, with its atoms at rest, so a negative one is in the gap and a positive one in the band. That edge is at Γ, from a 2×2×2 mesh. Electrons that spread over more than a quarter of the atoms are the band's, and give no value. Atoms' shares and charges, lengths and harmonic wavenumbers are r²SCAN's. A free energy adds the ideal gas and three modes for each atom that comes or goes, and no other change in the film's vibrations or edges. To see whether the glass itself had relaxed, each full shell's form was undone, with any missing O put back in the best of up to 25 holes. A form one hop away wasn't, and may include such a gain. It's the end of one of the lowest few hops, and others may end lower. In, Ga and Zn count as bonded to O within 2.65, 2.35 and 2.5 Å, and to H within 2.45, 2.2 and 2.25. A bond to O is broken or made if it passes that by 0.15 Å on both sides. Coordinates are in Å from the O, the vacant site, the H or the middle of two H.", "film's_making": "The film is modelled by 8 cubic, periodic and stoichiometric cells of 168 atoms, with no surface and no hydrogen of their own. A learned potential cooled each from a melt, at 10 K/ps from 1,900 to 700 K, at no pressure. r²SCAN relaxed the cells to zero pressure, though a cube keeps a shear stress of about 1 GPa, and aged them: it put a vacancy (neutral, and +2) or a proton at each O, or a hydride beside each metal atom, relaxed, undid that and relaxed again, and kept any form that was over 0.04 eV lower with no O–O or metal–metal bond. A wider search can still find lower ones. A sputtered or ALD film isn't made so, and its structure may differ.", "known_errors": "At 34 sites r²SCAN's search was repeated with twice the effort and another seed. Of their 60 forms, 49 kept their energy within 0.05 eV. Seven came out lower, by up to 0.4 eV (about 30% of r²SCAN's gap), and four higher, by up to 0.75. Forms in five compositions were relaxed again in cells eight times as large, in r²SCAN at the lower cutoff and with no new search. Some bare vacancies then gave their electrons to the band, and fell by 0.4 to 1.5 eV (30% of r²SCAN's gap or more), so the small cell can hold forms that a film wouldn't. They were all three neutral ones whose filled level lay within 0.3 eV of the conduction edge, three of 13 from there to 0.7, and seven of nine at +1 within 0.6, but none of 13 deeper forms. With electrons kept at the defect, 39 levels moved by 0.05 eV (root mean square; 4% of that gap), and 81 formation energies by 0.06, but 20 others, in which more than five atoms move over 0.5 Å, by 0.18 (15%). At the same structures, 16 r²SCAN levels differed in VASP by 0.04 eV, and 40 formation energies by 0.07 (root mean squares; 3 and 5% of the gap). From each method's conduction edge, 29 levels lay on average 0.57 eV higher in r²SCAN than in the RPA with G₀W₀'s edge, and 0.40 higher in HSE06 (19 and 14% of G₀W₀'s gap). DD-PBE0's and HISS's differed from the RPA's by 2 and 5% of it (root mean squares), though their gaps are 17% wider.", "lab_check": "We found no measured energy of H₂ in such a film, so that is unchecked. In crystalline ZnO, r²SCAN's harmonic H–H stretch was 1.4% under the one that measured lines imply.", "cell": {"atoms": "In24 Ga24 Zn24 O96", "side_Å": 12.75, "film's_density_g/cm³": 5.84}, "site": "cell 6, site 111, an O that was chosen beside its cell's widest void", "cell's_gap_eV": {"r²SCAN": 1.39, "HSE06": 2.47, "DD-PBE0": 3.43, "HISS": 3.43, "HSE06, relaxed": 2.52}, "charges": [{"charge": "0", "starting_structures": "33, of which 4 went to another place or bonding", "hydrogen_is": "H₂", "hydrogen": [{"nearest_O_Å": 2.219, "its_metals": "Zn at 2.24 Å (4 O)", "other_H_Å": 0.754, "Bader_charge_e": -0.03}, {"nearest_O_Å": 2.135, "other_H_Å": 0.754, "Bader_charge_e": 0.01}], "from_the_chosen_site_Å": 2.4, "film's_change": {"furthest_move": "O by 0.13 Å"}, "atoms_within_3.5_Å_xyz": "H -0.35 0.04 0.13; H 0.35 -0.04 -0.13; Zn -1.03 1.28 -1.60; O 2.46 -0.18 0.17; O -2.21 -0.71 1.07; O -0.47 -0.27 -2.65; O -0.20 0.96 2.57; In 1.85 0.55 2.05; O 0.24 -2.84 -0.30; Ga -0.24 -2.09 -2.02; O -1.27 2.64 -0.03; O 0.69 2.22 -1.91; Ga -1.34 -0.43 2.67; O 1.76 2.46 0.64; Zn 2.77 1.53 -0.76; In -1.68 -2.72 0.67; O -2.02 -2.36 -1.34; Ga 0.42 3.38 -0.33", "H's_wavenumbers_cm⁻¹": [4184, 743, 606, 503, 400, 315], "formation_energy_eV": {"r²SCAN": 0.18, "HSE06": 0.29, "DD-PBE0": 0.27, "HISS": 0.2, "HSE06, relaxed": 0.28}, "to_add_for_a_free_energy_eV": {"for its H, against 0.05 bar of H₂": {"100 °C": 0.63, "250 °C": 0.84, "400 °C": 1.06}}}], "note_on_the_runs": "A run of rough relaxations has up to four, with the time of all and the steps of the longest.", "run_times": ["rough r²SCAN relaxations of a search, in our DFT code, 10 runs (168 to 170 atoms): 38 to 415 s each on 8 vCPUs (AMD EPYC).", "relaxations with a learned potential, and not DFT (170 atoms): 3 s on one shared H100.", "r²SCAN relaxation and single point, in our DFT code (170 atoms): 232 s on 8 vCPUs (AMD EPYC).", "single points in HSE06, DD-PBE0, HISS, with the search for lower states, in our DFT code, 2 runs (168 to 170 atoms): 36 to 39 s each on one H200.", "HSE06 relaxation and single point, in our DFT code, 2 runs (168 to 170 atoms): 20 to 25 s each on one H200.", "r²SCAN force constants by finite differences, in our DFT code (170 atoms): 439 s on 8 vCPUs (AMD EPYC).", "the molecule H₂ in each method, in our DFT code (2 atoms): 114 s on 8 vCPUs (AMD EPYC).", "rough r²SCAN relaxations of a search, in our DFT code (168 atoms): 53 s on 4 vCPUs (AMD EPYC).", "r²SCAN relaxation and single point, in our DFT code (168 atoms): 17 s on one H100.", "single points in r²SCAN, HSE06, DD-PBE0, HISS, with the search for lower states, in our DFT code (168 atoms): 146 s on one H100.", "single points in HSE06, with the search for lower states, in our DFT code (168 atoms): 40 s on one H100."]}